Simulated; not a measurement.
{"formula": "La2Ir4SnGe3", "space_group": "P-4m2", "property": "Mössbauer parameters", "of": {"nucleus": "193Ir"}, "method": {"name": "r²SCAN", "program": "dft", "known_error": "These runs use's own PAW data, which differ from the ground state's."}, "notes": ["Spin–orbit coupling is left out, which can move the gradients at and beside Ir and Sn. In our tests it moved some heavy elements' by next to nothing, and Bi's in Bi₂Se₃ by over half."], "values": {"sites": {"Ir1": {"isomer_shift_mm_per_s": -0.5, "quadrupole_splitting_mm_per_s": 1.0, "Vzz_1e21_V_per_m2": 6.46, "asymmetry": 0, "Vzz_axis": "along c"}, "Ir2": {"isomer_shift_mm_per_s": -0.5, "quadrupole_splitting_mm_per_s": 0.93, "Vzz_1e21_V_per_m2": 6.05, "asymmetry": 0, "Vzz_axis": "along c"}, "Ir3": {"isomer_shift_mm_per_s": 0.58, "quadrupole_splitting_mm_per_s": -1.2, "Vzz_1e21_V_per_m2": -7.6, "asymmetry": 0.35, "Vzz_axis": "along c (towards a neighbouring Ge)"}}, "mean_isomer_shift_mm_per_s": 0.04}, "structure": {"cell": {"a": 4.305, "c": 10.477}, "sites": [["La", "2g", 0, 0.5, 0.2471], ["Ir", "1a", 0, 0, 0], ["Ir", "1b", 0.5, 0.5, 0], ["Ir", "2g", 0, 0.5, 0.641], ["Sn", "1c", 0.5, 0.5, 0.5], ["Ge", "1d", 0, 0, 0.5], ["Ge", "2g", 0, 0.5, 0.875]], "relaxed_in": "r²SCAN", "starting_structure": "a calculated one from the Alexandria database"}, "ground_state": {"method": "r²SCAN", "program": "dft", "energy_above_hull_meV_per_atom": 23, "magnetic_order": "none"}, "notes_on_the_results": {"notes": ["The parameters are for atoms at rest. Velocities are for the γ ray of 73 keV. The splitting has the sign of eQVzz, for the ground level's tabulated quadrupole moment Q of +751 mb (Stone, IAEA, INDC(NDS)-0833, 2021). A site's number counts its element's sites in the structure's order.", "By Löwdin's projections in the DFT code, Ir1's d orbitals hold 8.08 electrons, and dxy + dx²−y² − (dxz + dyz)/2 − dz² is −0.22, with z along the axis of Vzz; Ir2's d orbitals hold 8.08 electrons, and dxy + dx²−y² − (dxz + dyz)/2 − dz² is −0.21, with z along the axis of Vzz; Ir3's d orbitals hold 8.17 electrons, and dxy + dx²−y² − (dxz + dyz)/2 − dz² is 0.00, with z along the axis of Vzz. These counts move charge from anions to cations, so they compare only between sites with like neighbours, and to about 0.03 electron. A positive imbalance makes Vzz more positive, but uneven p orbitals, which aren't counted, often outweigh it.", "The isomer shift is against Ir metal, from the density at the nucleus by a straight line that is fitted to the measured shifts of 7 sites. So few sites make the known error itself unsure, and five of them are complex ions, which we calculated in salts of our own choice."]}, "run_times": {"this_property": ["r²SCAN single point with electric field gradients (10 atoms, 2,000 k-points): 4.4 min on 4 vCPUs (Intel Xeon).", "r²SCAN single point with electric field gradients on a coarser k-mesh as a check (10 atoms, 968 k-points): 1.7 min on 4 vCPUs (Intel Xeon).", "r²SCAN single point (10 atoms, 432 k-points): 44 s on 4 vCPUs (AMD EPYC).", "Together these used 28 vCPU-minutes."]}}